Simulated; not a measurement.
{"formula": "Ti6InSn", "space_group": "Amm2", "property": "orbital make-up of the electronic states", "method": {"name": "r²SCAN, with Löwdin's projections of the states", "program": "our DFT code", "known_error": "In our tests on 61 crystals, our DFT code and VASP agreed within 0.05 eV on a centre and 1 point on a share nine times in ten, but another choice of orbitals often changes a share by 10 to 60% of itself, and typically moves a centre by 0.1 eV, or by 0.3 for an early metal's d and 0.7 for a metal's p."}, "notes": ["Our DFT code projects the states on free atoms' orbitals, made orthogonal by Löwdin's method, and our own script averages over energy, so counts and shares are approximate.", "A shell's centre is the mean energy of the middle 80% of its filled states, over all its element's atoms, and its marks are the means around their 10% and 90% points. Its count includes its share of the bonds, so a formally empty shell has one too.", "Energies are from the Fermi level, and states are counted down to −17 eV. A shell may have gaps between its marks, so its centre is a mean and needn't be a level. Weight in a distant band can pull a mark far out, and the centre too.", "Densities of states are of both spins, and are converged to about 5%, except beside narrow peaks and in dips. Those at the Fermi level are averaged over about 0.1 eV, so beside a steep edge they take in its tail.", "The rest of the states lies in shells that aren't named, such as most elements' outer s, or in no orbital, as between the atoms. Most metals' empty p shells aren't projected on, so their neighbours' counts and shares take in part of that weight.", "These states are calculated without spin–orbit coupling, which would split In 5p and Sn 5p."], "caution": "The crystal's structure or ground state is in some doubt; see the notes after the results.", "structure": {"cell": {"a": 4.752, "b": 6.121, "c": 9.967}, "sites": [["Ti", "2a", 0, 0, 0], ["Ti", "2b", 0.5, 0, 0.2843], ["Ti", "4d", 0, 0.2406, 0.7331], ["Ti", "4e", 0.5, 0.2417, 0.5541], ["In", "2a", 0, 0, 0.4751], ["Sn", "2b", 0.5, 0, 0.8107]], "relaxed_in": "r²SCAN", "starting_structure": "a calculated one from the Open Quantum Materials Database"}, "values": {"filled_shells": {"Ti 3d": {"electrons_per_atom": 2.9, "centre_eV": -1.19, "lower_mark_eV": -3.2, "upper_mark_eV": -0.3}, "In 5s": {"electrons_per_atom": 1.2, "centre_eV": -6.26, "lower_mark_eV": -7.0, "upper_mark_eV": -3.5}, "In 5p": {"electrons_per_atom": 2.8, "centre_eV": -2.36, "lower_mark_eV": -4.4, "upper_mark_eV": -0.8}, "Sn 5s": {"electrons_per_atom": 1.4, "centre_eV": -8.21, "lower_mark_eV": -8.9, "upper_mark_eV": -5.1}, "Sn 5p": {"electrons_per_atom": 3.3, "centre_eV": -3.01, "lower_mark_eV": -4.6, "upper_mark_eV": -1.3}}, "states_at_the_fermi_level_per_eV_per_atom": 0.88, "mean_states_per_eV_per_atom_in_ranges_from_the_fermi_level": {"−1.5 to 0 eV": 1.08, "−0.3 to 0 eV": 0.95, "0 to 0.3 eV": 0.72, "0 to 1.5 eV": 1.02}, "shares_at_the_fermi_level_percent": {"Ti 3d": 87, "In 5p": 4, "Sn 5p": 2, "the rest": 6}, "states_at_the_fermi_level_per_eV_per_atom_of_its_element": {"Ti 3d": 1.03, "In 5s": 0.01, "In 5p": 0.29, "Sn 5s": 0.008, "Sn 5p": 0.17}}, "ground_state": {"method": "r²SCAN", "program": "our DFT code", "energy_above_hull_meV_per_atom": 7, "magnetic_order": "antiferromagnetic"}, "notes_on_the_results": {"notes": ["Within 1.5 eV of the Fermi level the density of states, per eV and atom and averaged over about 0.1 eV, is highest (1.81) at −0.65 eV. It stays above half of that from −0.93 to −0.18 eV. Within 1.5 eV of the Fermi level it is lowest (0.49) at −1.15 eV.", "The remaining notes are on the crystal's structure and ground state.", "The crystal's relaxation began in space group P-6m2 with 8 atoms in the primitive cell, and didn't keep that symmetry.", "Only some starts reach its moments, and DFT often gives such a metal moments that the real one lacks, so this one's may not be real."]}, "run_times": {"this_property": ["Our DFT code, r²SCAN single point with density of states (16 atoms, 192 k-points, 1,078-point k-mesh for the density of states, spin-polarised): 6.2 min on 16 vCPUs (AMD EPYC)."]}}